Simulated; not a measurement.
{"formula": "AcZnPuO6", "space_group": "P312", "property": "refractive index and optical absorption", "method": {"name": "r²SCAN by independent particles, moved to HSE06's gap, without excitons, local fields, phonons or spin–orbit coupling", "program": "dft", "known_error": "We have no test on magnets, and in our tests on 54 other crystals with direct gaps over 1.2 eV, it missed the refractive index measured below the gap by 3% on average."}, "notes": ["In a magnet one shift for all transitions is crude, and those within an ion's own shell, which colour many such crystals, are missing. With Pu, spin–orbit coupling could lower the edge by anything from almost nothing to about 1.2 eV, and no value from this spectrum is corrected for that. If p, d or f levels of Pu form a band edge, spin–orbit coupling mixes them, which can brighten a weak or forbidden transition, though not one that parity forbids. r²SCAN misplaces the f levels of Pu, so the transitions from or to them are unreliable.", "Spin–orbit coupling, which is left out, splits a partly filled f shell, and may change the gap and this spectrum markedly.", "The onsets share the error of HSE06's gap. We have no test on such magnets, and in our tests on four magnetic dioxides of actinides HSE06 missed the measured gap by 0.3 eV on average.", "The remaining notes are on the crystal's structure and ground state.", "A partly filled 5f shell has several states in r²SCAN, and a calculation can end in one that is up to 0.1 eV per atom above the lowest, with another gap and another ranking of the magnetic orders.", "r²SCAN puts the filled 5f levels of plutonium too high and the empty ones too low, so the real gap may be much wider than r²SCAN's, as it was by 1.5 to 2 eV in our tests of three dioxides.", "With spin–orbit coupling a gap in r²SCAN is usually too narrow, so it needn't be nearer the real one than the gap without.", "r²SCAN can choose the wrong magnetic order, or give one to a crystal that really has none."], "caution": "The crystal's structure or ground state is in some doubt; see the notes after the results.", "values": {"refractive_index_at_long_wavelengths": 2.21, "electronic_permittivity": 4.87, "refractive_index_at_589_nm": 2.36, "refractive_index_at_589_nm_by_polarisation": {"across c": 2.39, "along c": 2.29}, "birefringence_at_long_wavelengths": 0.063, "birefringence_at_589_nm": 0.095, "abbe_number": 7.9, "onset_of_direct_absorption_at_1_per_μm_eV": 2.9, "onset_above_band_gap_eV": 0.11, "onset_of_direct_absorption_at_10_per_μm_eV": 3.05, "direct_absorption_at_589_nm_per_μm": 0, "efficiency_of_an_ideal_solar_cell_0.5_μm_thick_by_direct_absorption_percent": 5.6}, "structure": {"cell": {"a": 5.36, "c": 5.459}, "sites": [["Zn", "1a", 0, 0, 0], ["Ac", "1d", "1/3", "2/3", 0.5], ["Pu", "1e", "2/3", "1/3", 0], ["O", "6l", 0.3485, 0.0387, 0.2091]], "relaxed_in": "r²SCAN", "starting_structure": "a calculated one from the Alexandria database"}, "ground_state": {"method": "r²SCAN", "program": "dft", "energy_above_hull_meV_per_atom": 49, "magnetic_order": "ferromagnetic", "kind_of_order_is_decided_in_this_method": false}, "notes_on_the_results": {"notes": ["Every transition is moved up by 1.08 eV, which makes the least direct gap 2.88 eV, as in HSE06. The band gap in HSE06 is 2.79 eV, and without phonons nothing is absorbed between the two.", "The transition across r²SCAN's least direct gap, at Γ, is weak: its Kane energy 2|p|²/m is 0.18 eV, as a mean over polarisations (0.00 across c and 0.53 along c). No transition at that point up to 3.0 eV higher has a mean Kane energy of 1 eV.", "The polarisations' onsets lie close together: their spread, from where one reaches 1 per μm to where all do, is 0.04 eV.", "Up to 10 eV, the mean ε₂, smoothed by 0.1 eV, has 6 peaks, of which the lowest in energy and the most prominent are 4.6 at 3.3 eV, 5.5 at 6.0 eV, 6.0 at 6.7 eV and 3.8 at 7.8 eV.", "Sunlight (AM1.5G) offers 3.2 mA/cm² above the band gap of 2.79 eV, of which a film 500 nm thick on a mirror, with no reflection at its front, absorbs 2.5 by direct transitions. With only the radiative loss of a perfect absorber with that gap, a film's efficiency would be 5.6%.", "The remaining notes are on the crystal's structure and ground state.", "The ground state's moments on plutonium are the spins alone, without the orbital moments that spin–orbit coupling brings. The real moments on plutonium, and their order, may be quite different, or they may vanish.", "The magnetic order is undecided, since the lowest states are too close to rank with confidence.", "The gap depends on the order: in r²SCAN and on the same k-points, another state, with opposed spins and no net moment, has a gap that is 0.05 eV wider."]}, "run_times": {"this_property": ["HSE06 single point with band energies, 2 runs (9 atoms, 4×4×4 k-mesh, bands at 1 k-point, spin-polarised): 1.9 to 2.9 min each on 16 vCPUs (Intel Xeon).", "PBEsol+U single point, 2 runs (9 atoms, 3×3×3 k-mesh, spin-polarised): 11 to 18 s each on 4 vCPUs (Intel Xeon).", "PBEsol+U search for the lowest filling of the orbitals (9 atoms, 3×3×3 k-mesh, spin-polarised, light settings): 68 s on 4 vCPUs (Intel Xeon).", "r²SCAN single point with independent-particle optics, 2 runs (9 atoms, 392 k-points, spin-polarised): 2.7 min (1 k-point for the optics, 38 empty bands) and 18 min (53 empty bands, k·p interpolation between the k-points) on 4 vCPUs (Intel Xeon).", "Together these used 2.8 vCPU-hours."]}}